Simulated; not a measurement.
{"formula": "AgZnInTe3", "space_group": "Cm", "property": "surface energy and band edges", "of": {"face": "(0 0 1)", "terminations": ["Te, with Zn at 0.51 Å beneath it as cut", "Ag, with Te at 0.36 Å beneath it as cut"]}, "method": {"name": "r²SCAN+rVV10 on a slab", "program": "dft"}, "notes": ["The cut breaks 6.1 Ag–Te (2.75 Å) and 3.0 Zn–Te (2.67 Å) bonds per nm², for the two new faces together.", "The slab's two sides differ, so its energy and stress are their means, and any pair of numbers is in the order of the terminations.", "The slab is bare and stoichiometric. A learned potential (PET-OMat) chose its cut.", "The values leave out spin–orbit coupling.", "The remaining notes are on the crystal's structure and ground state.", "r²SCAN+rVV10 puts Cu's and Ag's filled d levels too high, so such a compound's gap is typically 0.6 to 1.1 eV too narrow, and can close.", "With spin–orbit coupling a gap in r²SCAN+rVV10 is usually too narrow, so it needn't be nearer the real one than the gap without."], "caution": "Some of these results are doubtful; see the notes after them.", "structure": {"cell": {"a": 14.823, "b": 4.45, "c": 6.367, "beta": 115.52}, "sites": [["Ag", "2a", 0, 0, 0], ["Zn", "2a", 0.3389, 0, 0.3382], ["In", "2a", 0.6688, 0, 0.6552], ["Te", "2a", 0.1746, 0, 0.9364], ["Te", "2a", 0.4945, 0, 0.2489], ["Te", "2a", 0.8377, 0, 0.5656]], "relaxed_in": "r²SCAN+rVV10", "starting_structure": "a calculated one, made by putting other elements into a structure from the Materials Project or the Crystallography Open Database and relaxing it with the learned potential PET-OMat", "slab": {"atoms": 24, "thickness_A": 23.0, "surface_cell": {"a": 4.45, "b": 7.74, "gamma": 73.3}}}, "values": {"mean_surface_energy_J_per_m2": null, "ionisation_energy_eV": null, "electron_affinity_eV": null}, "ground_state": {"method": "r²SCAN+rVV10", "program": "dft", "energy_above_hull_meV_per_atom": 14, "magnetic_order": "none"}, "notes_on_the_results": {"notes": ["Those differ slightly, which adds to the error of any difference between the runs, and can by itself fail a check.", "As cut, the slab has an electric field inside, from a polar cut or from charge that passes between its sides, and it wasn't relaxed. Another termination of this face needn't have one. Such a field tilts a slab's levels, and makes its energy depend on its thickness. So its figures are unreliable, and none is given as a value."], "on_the_method": {"known_error": "None applies, since it gives no value."}}, "run_times": {"this_property": ["The learned potential PET-OMat, first guess at the structure, which DFT may not use (6 atoms): 8 s on 4 vCPUs (Intel Xeon).", "The learned potential PET-OMat, screening and relaxations of candidate slabs, 5 runs (at most 128 atoms): from 35 s (1 face) to 3.0 min (15 faces) on 16 vCPUs, summing to 5.8 min.", "r²SCAN+rVV10 relaxation in a fixed cell (30 atoms, 8 k-points, cell with vacuum, 6 steps): 2.4 min on 4 vCPUs (Intel Xeon 6975P-C).", "r²SCAN+rVV10 relaxation in a fixed cell (48 atoms, 8 k-points, cell with vacuum, 6 steps): 66 s on 16 vCPUs (AMD EPYC).", "r²SCAN+rVV10 single point, 4 runs: from 13 s (6 atoms, 240 k-points) to 70 s (48 atoms, 15 k-points, cell with vacuum) on 16 vCPUs, summing to 2.6 min.", "r²SCAN+rVV10 single point, 9 runs: from 28 s (6 atoms, 168 k-points) to 5.5 min (6 atoms, 1,092 k-points) on 4 vCPUs, summing to 16 min.", "r²SCAN+rVV10 single point, 5 runs: from 4 s (18 atoms, 117 k-points, cell with vacuum) to 11 s (48 atoms, 49 k-points, cell with vacuum) on one H100 GPU, summing to 32 s.", "r²SCAN+rVV10 single point with band energies, 2 runs (48 atoms, bands at 17 k-points, cell with vacuum): 1.9 min (12 k-points) and 2.2 min (15 k-points) on 16 vCPUs (AMD EPYC).", "HSE06 single point with band energies (6 atoms, 72 k-points, bands at 1 k-point): 19 s on 16 vCPUs (AMD EPYC).", "HSE06 single point, 2 runs: 37 s (6 atoms, 72 k-points) and 16 min (30 atoms, 6 k-points, cell with vacuum) on 16 vCPUs (AMD EPYC).", "r²SCAN+rVV10 single point with band energies, 2 runs (6 atoms, bands at 1 k-point): 8 s (72 k-points) and 13 s (135 k-points) on 4 vCPUs.", "r²SCAN+rVV10 single point, 12 runs: from 13 s (12 atoms, 96 k-points) to 4.0 min (48 atoms, 49 k-points, cell with vacuum) on 16 vCPUs (AMD EPYC), summing to 16 min.", "r²SCAN+rVV10 single point (6 atoms, 168 k-points): 27 s on 4 vCPUs (AMD EPYC).", "r²SCAN+rVV10 relaxation in a fixed cell, 2 runs (9 k-points, cell with vacuum, 6 steps): 52 s (30 atoms) and 2.0 min (48 atoms) on 16 vCPUs (AMD EPYC).", "HSE06 single point (30 atoms, 6 k-points, cell with vacuum): 2.5 min on 16 vCPUs (AMD EPYC).", "Together these used 15 vCPU-hours and 32 s of an H100.", "These runs were for 8 cuts of its faces together."]}}